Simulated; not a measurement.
{"formula": "CsPuSnF6", "space_group": "P1", "property": "effective masses", "method": {"name": "r²SCAN without spin–orbit coupling or phonons, as the bare bands' conductivity masses, averaged over each edge's carriers at 300 K", "program": "The DFT code and BoltzTraP2 26.3.1"}, "notes": ["A carrier's mass is the harmonic mean over directions.", "The distance to the next band is the least at one k-point, among the states within 0.1 eV of the edge.", "A density-of-states mass is that of one band with both spins which would hold as many carriers.", "The moments are held in their order, which a real crystal may have lost at 300 K. Another order, even of nearly the same energy, can halve or double a heavy mass.", "Values are capped at 50 mₑ. A heavier mass is only rough, and the interpolation's noise can make it far too light.", "In reality an actinide's 5f bands are much changed by spin–orbit coupling and by correlation, which are left out, so the figures for any edge that is made of them are only a rough guide.", "Coordinates of k are in the reciprocal axes of the conventional cell.", "The remaining notes are on the crystal's structure and ground state.", "A partly filled 5f shell has several states in r²SCAN, and a calculation can end in one that is up to 0.1 eV per atom above the lowest, with another gap and another ranking of the magnetic orders.", "r²SCAN puts the filled 5f levels of plutonium too high and the empty ones too low, so the real gap may be much wider than r²SCAN's, as it was by 1.5 to 2 eV in our tests of three dioxides.", "With spin–orbit coupling a gap in r²SCAN is usually too narrow, so it needn't be nearer the real one than the gap without.", "r²SCAN can choose the wrong magnetic order, or give one to a crystal that really has none."], "caution": "Some of these results are doubtful; see the notes after them.", "structure": {"cell": {"a": 4.602, "b": 6.57, "c": 6.656, "alpha": 65.57, "beta": 89.42, "gamma": 82.52}, "sites": [["Cs", "1a", 0, 0, 0], ["Pu", "1a", 0.6671, 0.7124, 0.6431], ["Sn", "1a", 0.4993, 0.3647, 0.3427], ["F", "1a", 0.178, 0.6527, 0.6927], ["F", "1a", 0.4886, -0.0022, 0.73], ["F", "1a", 0.5194, 0.7431, 0.2935], ["F", "1a", 0.7269, 0.4928, 0.0348], ["F", "1a", 0.7933, 0.3796, 0.5763], ["F", "1a", 0.8004, 0.0689, 0.3844]], "relaxed_in": "r²SCAN", "starting_structure": "a calculated one from the Alexandria database"}, "values": {"electron_mass_mₑ": 29, "electron_masses_by_direction_mₑ": {"along a": 9.9, "at 6° from [011]": "over 50", "at 7° from [01−1]": "over 50"}, "electron_density_of_states_mass_mₑ": 14, "effective_density_of_conduction_states_at_300_K_per_cm3": 1.4e+21, "conduction_bottom_at": "zone-boundary point k = (0.5, 0.5, 0.5)", "distance_to_the_next_conduction_band_of_its_spin_eV": 0.17, "distance_to_the_conduction_bottom_of_the_other_spin_eV": 1.22, "hole_mass_mₑ": "over 50", "hole_masses_by_direction_mₑ": {"along a": "over 50", "at 4° from c": "over 50", "at 4° from the normal to the ac plane": "over 50"}, "hole_density_of_states_mass_mₑ": 24, "effective_density_of_valence_states_at_300_K_per_cm3": 2.9e+21, "valence_top_at": "zone-boundary point k = (0.5, 0, 0)", "distance_to_the_next_valence_band_of_its_spin_eV": 0.16, "distance_to_the_valence_top_of_the_other_spin_eV": 2.53}, "ground_state": {"method": "r²SCAN", "program": "dft", "energy_above_hull_meV_per_atom": 100, "magnetic_order": "ferromagnetic", "kind_of_order_is_decided_in_this_method": false}, "notes_on_the_results": {"notes": ["The conduction band comes within 0.02 eV of its bottom at the zone-boundary point k = (0.5, 0, 0) too.", "Electrons, whose edge lies at the zone-boundary point k = (0.5, 0.5, 0.5): 9.91 mₑ along a, 1100 at 6° from [011] and 1500 at 7° from [01−1], with a harmonic mean of 29.3. Their band comes within 0.02 eV of that edge at the zone-boundary point k = (0.5, 0, 0), where the gap counts as direct. Their density-of-states mass, that of one band with both spins which would hold as many carriers as all their valleys do, is 14.3 mₑ. At the edge's own wavevector, the next band of its spin lies 0.26 eV higher. Among the states within 0.1 eV of the edge, that vertical distance falls to about 0.17 eV. The other spin's edge lies about 1.22 eV higher.", "Holes, whose edge lies at the zone-boundary point k = (0.5, 0, 0): 110 mₑ along a, 680 at 4° from c and 2200 at 4° from the normal to the ac plane, with a harmonic mean of 260. Their density-of-states mass, that of one band with both spins which would hold as many carriers as all their valleys do, is 23.5 mₑ. At the edge's own wavevector, the next band of its spin lies 0.26 eV lower. Among the states within 0.1 eV of the edge, that vertical distance falls to about 0.16 eV. The other spin's edge lies about 2.53 eV lower.", "HSE06 puts the valence top at zone-boundary point k = (0.5, 0.5, 0.5), so the holes' masses may differ from these.", "The gap of these bands, 1.03 eV, is well under HSE06's, 3.74, so their edges may be other states than the real ones, or have other shapes.", "The remaining notes are on the crystal's structure and ground state.", "The ground state's moments on plutonium are the spins alone, without the orbital moments that spin–orbit coupling brings. The real moments on plutonium, and their order, may be quite different, or they may vanish.", "The magnetic order is undecided, since the lowest states are too close to rank with confidence."], "on_the_method": {"known_error": "We have no test on magnets or on bands as narrow as its electrons' and holes', whose masses depend strongly on the functional, and whose real carriers often hop as small polarons."}}, "run_times": {"this_property": ["r²SCAN single point with band energies, 4 runs (9 atoms, 288 k-points, spin-polarised): from 1.8 min (bands at 320 k-points) to 3.3 min (bands at 152 k-points) on 16 vCPUs (Intel Xeon), summing to 10 min.", "BoltzTraP2, band interpolation and Boltzmann transport (9 atoms, 5 bands, 152 irreducible k-points): 4 s on 4 vCPUs (AMD EPYC).", "Together these used 2.7 vCPU-hours."]}}